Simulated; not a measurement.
{"formula": "TlHgAsS3", "space_group": "Cmce", "property": "surface energy and band edges", "of": {"face": "(1 1 1)", "termination": "S (out of TlS), with Hg at 0.28 Å, S at 0.76 Å, As (out of AsS) at 1.11 Å, S (out of AsS) at 1.96 Å, As (out of AsS) at 2.35 Å, S at 2.74 Å, Hg at 3.13 Å, S (out of AsS) at 3.25 Å, Tl at 3.80 Å, Tl (out of TlS) at 4.37 Å and S at 4.46 Å beneath it as cut"}, "method": {"name": "r²SCAN+rVV10 on a slab, with HSE06 for the band edges that are marked so", "program": "dft", "known_error": "In our tests on ten faces, ionisation energies were on average 0.4 eV off in HSE06 and 0.8 in r²SCAN, and up to 1.1 and 1.7 too low (MgO), and seven faces' affinities 0.3 and 0.4 eV off on average, and up to 0.9 and 1.2; the surface energy is untested."}, "notes": ["The cut isn't flat, but goes round some atoms.", "The cut breaks 9.5 Tl–S (3.29 to 3.50 Å), 3.8 Hg–S (2.49 to 2.68 Å) and 3.8 Tl–As (3.49 Å) bonds per nm², for the two new faces together.", "The slab is bare and stoichiometric. A learned potential (PET-OMat) chose its cut and starting positions, from which r²SCAN+rVV10 relaxed it, with its middle held. A reconstruction may have been missed.", "The remaining notes are on the crystal's structure and ground state.", "The gap in r²SCAN+rVV10 is typically 20 to 30% too narrow, by our tests."], "caution": "The crystal's structure or ground state is in some doubt; see the notes after the results.", "values": {"surface_energy_J_per_m2": 0.47, "ionisation_energy_eV": 6.02, "electron_affinity_eV": 4.5, "ionisation_energy_hse06_eV": 6.28, "electron_affinity_hse06_eV": 4.22, "gap_at_face_eV": 1.52, "tensile_surface_stress_averaged_over_directions_N_per_m": 0.1, "outer_atoms_move_out_from_slab_middle_A": {"S": 0.02}}, "structure": {"cell": {"a": 8.156, "b": 9.096, "c": 16.223}, "sites": [["Tl", "8f", 0, 0.1627, 0.0498], ["Hg", "8e", 0.25, 0.3313, 0.25], ["As", "8f", 0, 0.0768, 0.3917], ["S", "8f", 0, 0.1403, 0.2591], ["S", "16g", 0.2191, 0.0774, 0.606]], "relaxed_in": "r²SCAN+rVV10", "starting_structure": "a measured one from the Crystallography Open Database", "slab": {"atoms": 72, "thickness_A": 17.1, "surface_cell": {"a": 6.11, "b": 17.33, "gamma": 87.8}}}, "ground_state": {"method": "r²SCAN+rVV10", "program": "dft", "energy_above_hull_meV_per_atom": 1, "magnetic_order": "none"}, "notes_on_the_results": {"notes": ["The values leave out spin–orbit coupling, which takes the crystal's gap from 1.52 to 1.49 eV, and can move both band edges.", "Another cut of this face gives 0.35 J/m².", "The remaining notes are on the crystal's structure and ground state.", "Learned potentials relaxed some other structures of this formula and put them higher, and DFT didn't calculate them, so one may still be lower."]}, "run_times": {"this_property": ["The learned potential PET-OMat, first guess at the structure, which DFT may not use (24 atoms): 18 s on 4 vCPUs (AMD EPYC).", "The learned potential PET-OMat, screening and relaxations of candidate slabs, 3 runs (at most 128 atoms): from 1.8 min (1 face) to 10 min (13 faces) on 16 vCPUs, summing to 14 min.", "r²SCAN+rVV10 relaxation in a fixed cell, 8 runs (cell with vacuum): from 10 s (24 atoms, 9 k-points, 5 steps) to 64 s (72 atoms, 3 k-points, 7 steps) on 16 vCPUs, summing to 4.9 min.", "r²SCAN+rVV10 single point, 4 runs (24 atoms): from 20 s (16 k-points, cell with vacuum) to 45 s (32 k-points) on 4 vCPUs, summing to 1.9 min.", "r²SCAN+rVV10 single point, 11 runs: from 9 s (24 atoms, 40 k-points) to 71 s (72 atoms, 8 k-points, cell with vacuum) on 16 vCPUs, summing to 6.1 min.", "r²SCAN+rVV10 single point with band energies, 4 runs (cell with vacuum): from 50 s (48 atoms, 16 k-points, bands at 13 k-points) to 2.4 min (72 atoms, 8 k-points, bands at 17 k-points) on 16 vCPUs, summing to 6.5 min.", "r²SCAN+rVV10 single point with band energies (24 atoms, 16 k-points, bands at 1 k-point): 40 s on 4 vCPUs (Intel Xeon).", "HSE06 single point with band energies (24 atoms, 16 k-points, bands at 5 k-points): 51 s on 32 vCPUs (Intel Xeon).", "HSE06 single point, 4 runs (cell with vacuum): from 16 s (24 atoms, 4 k-points) to 56 s (48 atoms, 2 k-points) on 16 vCPUs (AMD EPYC), summing to 2.9 min.", "Together these used 9.8 vCPU-hours.", "These runs were for 4 cuts of its faces together."]}}